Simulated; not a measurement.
{"formula": "NbVGaC", "space_group": "P-6m2", "property": "Bader charges", "method": {"name": "r²SCAN, with Bader's analysis of the density", "program": "our DFT code", "known_error": "In our tests on over 100 crystals, our DFT code's and VASP's mean charges of an element differed by 0.01 e in the median, and by about 0.3 e at most, in perchlorates, where our DFT code's match a calculation with all the electrons."}, "notes": ["A Bader charge is not an oxidation state: in a salt it's usually smaller, and in an alloy it also counts how the atoms share the space.", "Our own script averages the atoms' charges, and gives any maximum of the density on a bond between two like atoms of a non-metal or metalloid to those atoms.", "Electrons between the atoms, as in an electride, count as an atom's unless the density has a maximum there."], "caution": "The crystal's structure or ground state is in some doubt; see the notes after the results.", "structure": {"cell": {"a": 3.039, "c": 13.177}, "sites": [["Nb", "2g", 0, 0, 0.3317], ["V", "2h", "1/3", "2/3", 0.1561], ["Ga", "1a", 0, 0, 0], ["Ga", "1d", "1/3", "2/3", 0.5], ["C", "2i", "2/3", "1/3", 0.2335]], "relaxed_in": "r²SCAN", "starting_structure": "a calculated one from the Open Quantum Materials Database"}, "values": {"mean_charges_e": {"Nb": 1.21, "V": 1.25, "Ga": -0.65, "C": -1.82}, "mean_basin_volumes_Å3": {"Nb": 13.5, "V": 9.6, "Ga": 18.7, "C": 10.9}}, "ground_state": {"method": "r²SCAN", "program": "our DFT code", "energy_above_hull_meV_per_atom": 31, "magnetic_order": "antiferromagnetic", "kind_of_order_is_decided_in_this_method": false}, "notes_on_the_results": {"notes": ["The remaining notes are on the crystal's structure and ground state.", "The magnetic order is undecided, since the lowest states are too close to rank with confidence. Only some starts reach its moments, and DFT often gives such a metal moments that the real one lacks, so this one's may not be real."]}, "run_times": {"this_property": ["Our DFT code, r²SCAN single point with Bader charges (16 atoms, 512 k-points, spin-polarised): 1.9 min on 16 vCPUs (Intel Xeon)."]}}